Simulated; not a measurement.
{"formula": "Cd2Re2O7", "space_group": "Fd-3m", "property": "relaxed structure and ground state", "method": {"name": "r²SCANh", "program": "dft", "in_general": "The crystal is relaxed with density functional theory in a plane-wave PAW code, using r²SCANh, a hybrid of r²SCAN with a tenth of exact exchange, with spin. DFT starts from a learned potential's guess (PET-MAD or PET-OMat) where that lies near the starting structure, and from the starting structure too where the guess goes far. A few collinear magnetic orders are tried wherever a moment survives, and the relaxation keeps the starting symmetry unless such an order lowers it. All this is at 0 K, for perfectly ordered crystals, without zero-point energy, spin–orbit coupling, a Hubbard U or long-range dispersion forces. Here r²SCAN relaxes each crystal first and searches its magnetic orders. r²SCANh then relaxes it again on a coarser k-mesh, and its energy is corrected to the usual mesh by the change that r²SCAN shows between the two. That leaves an error of about 2 meV per atom in an insulator, and up to 20 in a metal. Where both functionals give a crystal no moments and a gap of over 0.15 eV, and r²SCAN shows that the coarser mesh displaces its structure, that is corrected in the same way."}, "notes": ["r²SCANh began from r²SCAN's result, and ran on a coarser k-mesh. Its energy is corrected to the usual mesh by the change that r²SCAN shows between the two, which in a metal leaves it uncertain by 5 to 20 meV per atom."], "values": {"volume_Å3_per_atom": 12.05, "density_g_per_cm3": 8.89, "formation_energy_eV_per_atom": -1.53, "band_gap_eV": 0.0, "magnetic_order": "ferromagnetic", "net_spin_moment_μB_per_formula_unit": 4.0, "largest_atomic_spin_moment_μB": 0.97}, "structure": {"origin_choice": 2, "cell": {"a": 10.196}, "sites": [["Cd", "16c", 0, 0, 0], ["Re", "16d", 0.5, 0.5, 0.5], ["O", "8a", 0.125, 0.125, 0.125], ["O", "48f", 0.4302, 0.125, 0.125]], "relaxed_in": "r²SCANh", "starting_structure": "a measured one from the Crystallography Open Database", "before_relaxation": {"space_group": "Fd-3m", "origin_choice": 2, "cell": {"a": 10.219}, "sites": [["Cd", "16c", 0, 0, 0], ["Re", "16d", 0.5, 0.5, 0.5], ["O", "8a", 0.125, 0.125, 0.125], ["O", "48f", 0.4411, 0.125, 0.125]]}}, "measured": ["Measured at an unlisted temperature: a = 10.219 Å (Donohue et al., Inorganic Chemistry 4, 1152, 1965; COD 4344503). The relaxed volume is 0.7% smaller. In the measured cell, the relaxed fractional coordinates put every atom within 0.12 Å of its measured place."], "notes_on_the_results": {"notes": ["Relaxed Cd₂Re₂O₇: space group Fd-3m, 22 atoms in the primitive cell, 12.05 Å³ per atom, 8.89 g/cm³", "Neighbours: Cd has 8 O (2 at 2.21 and 6 at 2.57 Å, the nearest two 180° apart). Re has 6 O at 1.94 Å [ReO₆ octahedron]. O1 has 4 Cd at 2.21 Å. O2 has 2 Re at 1.94 Å (137° apart) and 2 Cd at 2.57 Å. The shortest Cd–Cd distance is 3.60 Å, Cd–Re 3.60 Å and Re–Re 3.60 Å.", "Formation energy: −1.530 eV per atom, from hcp Cd (space group P6_3/mmc), hcp Re (space group P6_3/mmc) and O₂ molecules.", "Magnetism: undecided, since r²SCANh can't rank its best parallel and opposed orders. The results here are for the one that is ferromagnetic, with a net moment of 4.00 μB per formula unit (μ₀M = 0.352 T). The moments within atomic spheres, whose radii are about 0.4 of each atom's shortest bond and so grow with it, are Re 0.97, O2 0.08 μB. r²SCAN searched the magnetic orders from five collinear starts, and its best with opposed spins was then relaxed in r²SCANh too. In r²SCANh that lies 30 meV per Re above parallel spins, give or take 110 on these k-meshes, which is too little to rank them. Only one of the two has a gap, so they may differ in the state of their orbitals and not just in the coupling of their spins. In r²SCAN itself, the best order with opposed spins lies 1.2 meV per Re above parallel spins.", "r²SCAN had relaxed the crystal to 12.17 Å³ per atom.", "Band gap (r²SCANh): none, so it is a metal. The run keeps the crystal's symmetry, so it would miss a gap that needs orbitals or charges to order."]}, "run_times": {"this_calculation": ["r²SCAN single point, 6 runs: from 4 s (22 atoms, 4×4×4 k-mesh, light settings) to 22 s (44 atoms, 16 k-points, spin-polarised) on 4 vCPUs (AMD EPYC), summing to 75 s.", "r²SCAN single point, 7 runs (spin-polarised): from 8 s (22 atoms, 432 k-points) to 58 s (44 atoms, 245 k-points) on 16 vCPUs, summing to 3.3 min.", "r²SCAN relaxation, 2 runs (spin-polarised): 11 s (22 atoms, 5×5×5 k-mesh, 4 steps) and 65 s (44 atoms, 72 k-points, 10 steps) on 16 vCPUs.", "r²SCAN+U single point, 9 runs (22 atoms, spin-polarised): from 5 s (3×3×3 k-mesh, light settings) to 17 s (4×4×4 k-mesh) on 4 vCPUs (AMD EPYC), summing to 87 s.", "r²SCAN+U single point, 3 runs (spin-polarised): from 19 s (22 atoms, 7×7×7 k-mesh) to 1.8 min (44 atoms, 245 k-points) on 16 vCPUs, summing to 2.9 min.", "r²SCAN+U search for the lowest filling of the orbitals, 2 runs (22 atoms, 2×2×2 k-mesh, spin-polarised, light settings): 6 to 82 s each on 4 vCPUs (AMD EPYC).", "r²SCAN+U single point, 2 runs (22 atoms, 4×4×4 k-mesh, light settings): 7 s and 47 s (spin-polarised) on 4 vCPUs (AMD EPYC).", "r²SCAN+U single point (44 atoms, 32 k-points, spin-polarised, light settings): 41 s on 16 vCPUs (Intel Xeon).", "r²SCANh single point, 2 runs (22 atoms, 32 k-points, spin-polarised): 60 to 93 s each on 16 vCPUs (AMD EPYC).", "r²SCANh single point (44 atoms, 16 k-points, spin-polarised): 11 min on 32 vCPUs (AMD EPYC).", "PBEsol+U single point, 10 runs (spin-polarised): from 4 s (22 atoms, 2×2×2 k-mesh) to 11 s (44 atoms, 4 k-points) on 4 vCPUs (AMD EPYC), summing to 79 s.", "PBEsol+U search for the lowest filling of the orbitals, 2 runs (spin-polarised, light settings): 53 s (22 atoms, 2×2×2 k-mesh) and 5.7 min (44 atoms, 4 k-points) on 4 vCPUs (AMD EPYC).", "r²SCANh single point (44 atoms, 16 k-points, spin-polarised): 2.4 min on 32 vCPUs (AMD EPYC).", "r²SCANh relaxation (22 atoms, 32 k-points, spin-polarised, 4 steps): 4.0 min on 16 vCPUs (AMD EPYC).", "r²SCANh relaxation (44 atoms, 16 k-points, spin-polarised, 7 steps): 3.6 min on 32 vCPUs (AMD EPYC).", "Together these used 14 vCPU-hours."]}}